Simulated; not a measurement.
{"formula": "Ba3HfF10", "space_group": "Cmcm", "property": "point defect", "of": {"defect": "interstitial H"}, "method": {"name": "DD-RSH-CAM supercell at one k-point, with the atoms held where r²SCAN left them after a search in PBEsol, and corrected for its size", "program": "VASP 6.6.1, with our DFT code for the band gap and the permittivities, and pydefect 0.10.1 for the correction", "known_error": "Hydrogen's levels were 0.13 eV from measured ones on average in eight semiconductors, though in wide gaps it came out deep where a shallow state is also seen."}, "notes": ["Charges from +1 to −1 were calculated, in a supercell of 56 atoms whose images lie 10.6 Å apart. There, at one mean-value k-point, away from Γ, VASP relaxed eleven defect structures with PBEsol, and then, with r²SCAN, the best at each charge that the defect held. A relaxation stops, often at its first step in the second functional, once it is predicted to gain under 4 meV more in the first or 8 meV in the second, and that gain is counted. One that runs out of steps may have up to 50 meV left. The size correction (after Kumagai and Oba) uses a static permittivity of 8.1 to 13.9 by axis.", "VASP then ran DD-RSH-CAM on three of the defect's structures and on the perfect cell, with the atoms held. Those are the states that were stable in r²SCAN or might become so, and the hybrid hasn't tested any other charge. The valence-band top is the perfect cell's highest level, moved by r²SCAN's step from its k-point to the true top, and the gap of 12.6 eV is DD-RSH-CAM's by our DFT code. These values leave out spin–orbit coupling, which hardly changes the ground state's gap. DD-RSH-CAM's share of exact exchange falls from 100% at short range to 41% at long range, which is the inverse of the crystal's electronic permittivity, and is half way between at 0.3 Å. Where a band edge is made of d levels whose shell isn't full, DD-RSH-CAM's gap can be far too wide: by 1 to 3 eV in the monoxides from MnO to NiO (Liu et al., 2020, J. Phys.: Condens. Matter 32, 015502). In our tests it is 0.7 eV too wide in TiO₂, whose shell is empty, and in LiCoO₂, whose cobalt has no moment, it is 6.5 eV where HSE06 gives 4.2.", "Only its likeliest places were calculated, so a lower one may have been missed. Only the nearest neighbours are listed, so longer bonds may be left out.", "The remaining notes are on the crystal's structure and ground state.", "The gap of a halide in r²SCAN is typically 25 to 35% too narrow, by our tests."], "caution": "Some of these results are doubtful; see the notes after them.", "structure": {"cell": {"a": 10.964, "b": 13.302, "c": 6.084}, "sites": [["Ba", "4c", 0, 0.1117, 0.25], ["Ba", "8g", 0.2133, 0.3884, 0.25], ["Hf", "4c", 0, 0.68, 0.25], ["F", "8e", 0.1387, 0, 0], ["F", "8f", 0, 0.3976, 0.0394], ["F", "8g", 0.1621, 0.5961, 0.25], ["F", "16h", 0.1165, 0.2315, 0.5412]], "relaxed_in": "r²SCAN", "starting_structure": "a guess, made by putting other elements into another crystal's structure, and relaxing or resizing it with learned potentials"}, "values": {"host_band_gap_eV": 12.56, "stable_charges": [1, -1], "transition_levels": [{"charges": "+1/-1", "above_valence_band_eV": 8.65, "below_conduction_band_eV": 3.91}]}, "ground_state": {"method": "r²SCAN", "program": "our DFT code", "energy_above_hull_meV_per_atom": 4, "magnetic_order": "none"}, "notes_on_the_results": {"notes": ["As the Fermi level rises through the gap, the defect's charge goes from +1 to −1. (+1/−1) lies 8.65 eV above the valence-band top and 3.91 eV below the conduction-band bottom. It takes more than one electron at once (negative U), and there the charge 0 lies 1.07 eV higher.", "Counting from the valence-band top, the study from r²SCAN's energies, in HSE06's gap of 9.0 eV, has (+1/−1) at 5.85 eV. That puts (+1/−1) 3.11 eV below HSE06's conduction-band bottom.", "At a charge of +1, it has 2 F at 1.14 Å. At a charge of −1, it has 1 Hf at 1.95 Å and 4 F at 2.29 to 2.32 Å.", "At a charge of +1, DD-RSH-CAM leaves a force of 1.0 eV/Å, net of any in the perfect cell, on an atom, so that state might gain up to some tenths of an eV by relaxing."]}, "run_times": {"this_property": ["Our DFT code, r²SCAN DFPT permittivity and Born charges with their ground state (28 atoms, 24 k-points, further k-points of its own for the field's response): 18 s on 16 vCPUs (AMD EPYC).", "Our DFT code, RPA@r²SCAN dielectric matrix at one q-point with its ground state (28 atoms, 2 k-points, 1,851 empty bands, 150 eV screening cutoff): 1.9 min on 16 vCPUs (Intel Xeon).", "Our DFT code, DD-RSH-CAM single point (28 atoms, 3×3×3 k-mesh): 2.6 min on 16 vCPUs (AMD EPYC).", "Our DFT code, DD-RSH-CAM's screened stand-in single point with band energies (28 atoms, 3×3×3 k-mesh, bands at 1 k-point): 3.9 min on 16 vCPUs (Intel Xeon).", "Our DFT code, r²SCAN single point (28 atoms, 24 k-points): 13 s on 4 vCPUs (AMD EPYC).", "Our DFT code, HSE06 single point with band energies (28 atoms, 3×3×3 k-mesh, bands at 1 k-point): 2.8 min on 16 vCPUs (AMD EPYC).", "Our DFT code, r²SCAN single point with band energies (28 atoms, 54 k-points, bands at 4 k-points): 26 s on 4 vCPUs (AMD EPYC).", "Our DFT code, r²SCAN DFPT Γ-point phonons, permittivity and Born charges with their ground state (28 atoms, 24 k-points, further k-points of its own for the field's response): 64 s on 16 vCPUs (AMD EPYC).", "pydefect, finite-size charge corrections, 13 runs: 2 to 3 s each on 4 vCPUs (AMD EPYC), summing to 28 s.", "Its runs, timed or not, include those on the perfect crystal, and the semilocal search for the defect's structures."]}}